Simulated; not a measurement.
{"formula": "YAlGeO5", "space_group": "Pbam", "property": "relaxed structure and formation energy", "method": {"name": "r²SCAN", "program": "dft", "known_error": "On oxides and halides in our tests, it missed measured formation enthalpies by 0.07 eV per atom and volumes by 1% on average. Its competing phases and elements may have used any of our builds. Put on one zero, their energies agreed within 0.13 meV per atom in nine of ten, but about one magnetic run in fifty ended in another state."}, "notes": ["A learned potential took the relaxation's first steps, and DFT finished it. No distortion of lower symmetry was looked for, except any that an order of spins or orbitals brings, so the crystal may be unstable against one.", "The hull is built from a list of measured and predicted phases of these elements, in the same method. Most of those were relaxed by a learned potential and then loosely by DFT, which in a few left the potential's cell as it was.", "In our tests the cohesive energies of 22 transition metals missed by 0.4 eV per atom on average, and a compound carries its elements' errors in proportion.", "A label such as O1 counts that element's sites, in the structure's order.", "Our list of phases has no other structure of this formula, so none was compared.", "The gap in r²SCAN is typically 20 to 30% too narrow, by our tests."], "structure": {"cell": {"a": 7.242, "b": 8.335, "c": 5.611}, "sites": [["Y", "4g", 0.1427, 0.3261, 0], ["Al", "4e", 0, 0, 0.2497], ["Ge", "4h", 0.1194, 0.6441, 0.5], ["O", "4f", 0, 0.5, 0.2861], ["O", "4g", 0.1614, 0.0534, 0], ["O", "4h", 0.1542, 0.0693, 0.5], ["O", "8i", 0.1058, 0.7875, 0.2545]], "relaxed_in": "r²SCAN", "before_relaxation": {"source": "a calculated one from the Materials Project", "space_group": "Pbam", "cell": {"a": 7.327, "b": 8.42, "c": 5.674}, "sites": [["Y", "4g", 0.1427, 0.3261, 0], ["Al", "4e", 0, 0, 0.2496], ["Ge", "4h", 0.1202, 0.6443, 0.5], ["O", "4f", 0, 0.5, 0.2852], ["O", "4g", 0.1609, 0.0532, 0], ["O", "4h", 0.1534, 0.0689, 0.5], ["O", "8i", 0.1057, 0.7874, 0.2533]]}}, "values": {"formation_energy_eV_per_atom": -3.015, "energy_above_hull_meV_per_atom": 0, "cohesive_energy_eV_per_atom": 6.24, "band_gap_eV": 4.83, "gap_is_direct": true, "least_direct_gap_eV": 4.83, "density_g_per_cm3": 5.27, "volume_Å3_per_atom": 10.58, "magnetic_order": "none", "dimensions_of_bonding": 3, "is_polar": false, "nearest_neighbours_Å": {"Ge–O": 1.75, "Al–O": 1.88, "Y–O": 2.28}, "neighbours": {"Y": "8 O at 2.28 to 2.48 Å", "Al": "6 O (4 at 1.88 and 2 at 1.93 Å) [AlO₆ octahedron, angles 84 to 97°]", "Ge": "5 O (1 at 1.75, 2 at 1.83 and 2 at 1.91 Å) [GeO₅ square pyramid]", "O1": "2 Ge at 1.91 Å (102° apart) and 2 Y at 2.40 Å", "O2": "2 Al at 1.88 Å (96° apart) and 2 Y at 2.28 and 2.37 Å", "O3": "1 Ge at 1.75 Å and 2 Al at 1.88 Å", "O4": "1 Ge at 1.83 Å, 1 Al at 1.93 Å (Ge–O–Al 129°) and 2 Y at 2.34 and 2.48 Å"}, "shortest_distances_of_other_pairs_Å": {"Al–Al": 2.8, "Ge–Ge": 2.96, "Y–Al": 3.23, "Al–Ge": 3.32, "Y–Ge": 3.4, "Y–Y": 3.56}, "lowest_mixture_of_other_formulas": [{"formula": "Y2Ge2O7", "space_group": "Fd-3m", "share_of_atoms": 0.688, "formation_energy_eV_per_atom": -2.854, "structure_is_from": "the Materials Project"}, {"formula": "Al2O3", "space_group": "R-3c", "share_of_atoms": 0.312, "formation_energy_eV_per_atom": -3.308, "structure_is_from": "the Materials Project"}], "energy_above_that_mixture_meV_per_atom": -19}, "notes_on_the_results": {"notes": ["Through its 8 O, Y shares edges with 3 Y, 4 Al and 2 Ge, and corners with 2 Y and 4 Ge. Through its 6 O, Al shares edges with 4 Y and 2 Al, and corners with 4 Ge. Through its 5 O, Ge shares edges with 2 Y and 1 Ge, and corners with 4 Y and 4 Al.", "The formation energy is relative to hcp Y (ferromagnetic in r²SCAN, unlike the real metal; the moments lower that metal by about 40 meV per Y atom), fcc Al, diamond Ge and O₂ molecules.", "The relaxed crystal is itself among the listed phases, one from the Materials Project, and the Materials Project or the COD lists a sample in its space group.", "No moments survive from a start with parallel spins.", "The band gap is direct, at Γ."]}, "run_times": {"relaxation_and_ground_state": ["The learned potential PET-MAD, first guess at the structure, which DFT may not use (32 atoms): 14 s on 4 vCPUs (Intel Xeon).", "r²SCAN single point (32 atoms, 24 k-points, spin-polarised): 25 s on 4 vCPUs (AMD EPYC).", "r²SCAN single point (32 atoms, 120 k-points): 10 s on 16 vCPUs (AMD EPYC).", "r²SCAN relaxation (32 atoms, 24 k-points, 5 steps): 10 s on 16 vCPUs (AMD EPYC).", "r²SCAN single point with band energies (32 atoms, 24 k-points, bands at 55 k-points): 10 s on 16 vCPUs (AMD EPYC).", "r²SCAN single point with band energies, 2 runs (32 atoms, 24 k-points): 11 s (bands at 10 k-points) and 17 s (bands at 14 k-points) on 4 vCPUs (AMD EPYC).", "Together these used 12 vCPU-minutes."]}}